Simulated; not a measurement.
{"formula": "LaGaO3", "space_group": "Pnma", "property": "point defect", "of": {"defect": "Si on Ga's site"}, "method": {"name": "HSE06 supercell at one k-point, with the atoms held where r²SCAN left them after a search in PBEsol, and corrected for its size", "program": "VASP 6.6.1, with our DFT code for the band gap and the permittivities, and pydefect 0.10.1 for the correction", "known_error": "Twenty donors' levels were 0.13 eV from measured ones on average, but the eight deeper than 0.1 eV were 0.3 off and the worst 1.2."}, "notes": ["Charges from +1 to −1 were calculated, in a supercell of 80 atoms whose images lie 11.0 Å apart. There, at one mean-value k-point, away from Γ, VASP relaxed seven defect structures with PBEsol, and then, with r²SCAN, the best at each charge that the defect held. A relaxation stops, often at its first step in the second functional, once it is predicted to gain under 4 meV more in the first or 8 meV in the second, and that gain is counted. One that runs out of steps may have up to 50 meV left. The size correction (after Kumagai and Oba) uses a static permittivity of 25 to 31 by axis.", "Only the nearest neighbours are listed, so longer bonds may be left out.", "The remaining notes are on the crystal's structure and ground state.", "The gap in r²SCAN is typically 20 to 30% too narrow, by our tests."], "caution": "Some of these results are doubtful; see the notes after them.", "values": {"host_band_gap_eV": 5.42, "stable_charges": [1, 0], "further_charges_may_be_stable": true, "transition_levels": [{"charges": "+1/0", "above_valence_band_eV": 5.42, "below_conduction_band_eV": 0.0, "kind": "shallow donor"}]}, "structure": {"cell": {"a": 5.501, "b": 7.782, "c": 5.523}, "sites": [["La", "4c", 0.0203, 0.25, 0.4947], ["Ga", "4a", 0, 0, 0], ["O", "4c", -0.0086, 0.25, 0.9307], ["O", "8d", 0.2262, 0.5371, 0.7267]], "relaxed_in": "r²SCAN", "starting_structure": "a measured one from the Crystallography Open Database"}, "ground_state": {"method": "r²SCAN", "program": "our DFT code", "energy_above_hull_meV_per_atom": 0, "magnetic_order": "none"}, "notes_on_the_results": {"notes": ["VASP then ran HSE06 on two of the defect's structures and on the perfect cell, with the atoms held. Those are the states that were stable in r²SCAN or might become so, and the hybrid hasn't tested any other charge. The valence-band top is the perfect cell's highest level, moved by r²SCAN's step from its k-point to the true top, and the gap of 5.4 eV is HSE06's by our DFT code.", "As the Fermi level rises through the gap, the defect's charge goes from +1 to 0. (+1/0) is shallow: no deeper state of its electron was found, and a hydrogen-like model with a calculated band mass of 0.47 free-electron masses binds it by under 0.01 eV. No negative state was found to be stable in the gap.", "Counting from the valence-band top, the study from r²SCAN's energies, in the same gap, has (+1/0) shallow, under 0.01 eV from the conduction-band bottom by a hydrogen-like model.", "At a charge of +1, it has 6 O at 1.83 Å, where Ga had 6 O at 1.98 Å.", "In HSE06 some of the charge is in a band at a charge of 0, so that state is left out.", "At a charge of −1 the extra electrons spread widely from each of the search's usual starting structures that settled in PBEsol, whose conduction band lies too low. So three distorted starting structures were relaxed again at a k-point where that band lies 0.60 eV higher. None gave a settled structure with those electrons localised in the gap. A DX centre isn't ruled out.", "These further numbers aren't settled. A state at a charge of 0 isn't counted, since some of the charge is in a band. If it is counted, then by HSE06's own states, at +1 and 0, (+1/0) lies 0.18 eV inside the conduction band. The energy of so spread an electron depends on the cell. At its one k-point, the perfect crystal's lowest empty level lies 0.54 eV above the conduction-band bottom, and the electron gains up to 0.14 eV by exchange with itself.", "A shallow level's depth isn't the hybrid's own, since the model takes its mass and permittivity from the study in r²SCAN. HSE06 often makes so wide a gap too narrow, by a few tenths of an eV or, in the widest, by over 2 eV, so levels may lie further from one edge or both than is given, and one just inside the true gap may be missed."]}, "run_times": {"this_property": ["Our DFT code, r²SCAN single point (20 atoms, 36 k-points): 8 s on 4 vCPUs (AMD EPYC).", "Our DFT code, HSE06 single point with band energies (20 atoms, 24 k-points, bands at 4 k-points): 86 s on 16 vCPUs (AMD EPYC).", "Our DFT code, r²SCAN single point with band energies (20 atoms, 72 k-points, bands at 4 k-points): 15 s on 4 vCPUs (AMD EPYC).", "Our DFT code, r²SCAN DFPT Γ-point phonons, permittivity and Born charges with their ground state (20 atoms, 36 k-points, further k-points of its own for the field's response): 46 s on 16 vCPUs (AMD EPYC).", "pydefect, finite-size charge corrections, 10 runs: 2 to 3 s each on 4 vCPUs, summing to 21 s.", "Its runs, timed or not, include those on the perfect crystal, and the semilocal search for the defect's structures."]}}